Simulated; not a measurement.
{"subject": "Diffusion of one Rh adatom on Ir(111)", "series": ["Adatoms on Ir(111), in which the adatom changes", "Rh adatoms on metals' close-packed faces, in which the substrate's metal changes"], "substrate": "The cell has Ir₆₄ and one adatom, in 10.84 × 10.84 Å at 60°, and is 22.1 Å high. It was cut from the fcc crystal (a = 3.834 Å in r²SCAN+rVV10), with close-packed rows along x, and its lowest 32 atoms are held. The clean slab was relaxed in each semilocal method, also from one random shake, which found nothing lower by over 0.02 eV. No other reconstruction was tried, whatever the real face does.", "method": {"r²SCAN+rVV10": "Plane-wave PAW in the DFT code, with a cutoff of 570 eV (the middle of a smooth one), 3 × 3 k-points centred on Γ, Gaussian smearing of 0.15 eV extrapolated to zero, and a dipole correction. Spin is collinear, with a free moment. Each site and saddle is converged to 0.03 eV/Å on DFT's own forces, and each saddle's DFT curvature along its path is negative or nearly zero, unless a doubt says otherwise. Forces had an SCF tolerance of 1e-6 eV an atom, which is looser than the default. Each energy had the default, and the program's search for lower electronic states.", "PBEsol": "Converged in the same way at its own lattice constant (-0.1%), with a cutoff of 420 eV. Its points began at r²SCAN+rVV10's, and it had no search of its own for other sites or paths.", "RPBE": "Converged in the same way at its own lattice constant (+1.4%), with a cutoff of 420 eV. Its points began at r²SCAN+rVV10's, and it had no search of its own for other sites or paths.", "search": "The learned potential PET-MAD-S v1.6.0, corrected to this case's 11 r²SCAN+rVV10 points, proposed the structures. From 6 unlike places it found 2 sites and traced 1 path between sites, and 4 exchanges with one surface atom, of which DFT followed the lowest if it came within about 0.6 eV of the hops. Every energy here is DFT's, but which sites a saddle joins, and the stability of each point in other directions, rest on that corrected potential. An exchange that DFT didn't follow can still end far below the adatom's lowest site.", "left_out": "The energies have no zero-point or thermal part, and no spin–orbit coupling. The cell is neutral, and the surface has no defects but those named."}, "known_errors": ["Against 87 measured barriers on flat faces, mostly of metals, r²SCAN+rVV10's median error is 26% (0.08 eV), more often too high than too low, which misses our mark of 20%. Between cases that share an adatom or a substrate and differ by over 0.1 eV, it has the right order in 169 of 186 pairs, with a mean error of 47% of the mean difference. The measurements have errors too, and those of different laboratories sometimes differ severalfold. On the 67 that all three have, the median errors are 25% in r²SCAN+rVV10, 26% in PBEsol and 19% in RPBE.", "Against 26 measured adsorption energies of metal atoms, nearly all on metals, r²SCAN+rVV10's median error is 26% (0.53 eV; always guessing the measured median gives 15%), and it binds too strongly in 21. That misses our mark of 10%.", "A harder search from other starts, begun on another potential, was made for 24 random cases of this sort. It changed none of 31 barriers by over 0.03 eV, and 2 more had a value in only one of the searches. Rearranged structures are only met by chance, and it met one over 0.1 eV below the usual search's lowest in 1 of those cases. In one its lowest site was 1.6 eV (20%) higher.", "In 15 random cases on flat metals, two more layers with a finer k-mesh and more vacuum changed barriers by a mean of 0.01 eV (2% of their mean size) and at most 0.03 eV, and adsorption energies by a mean of 0.04 eV (1% or less of their mean size) and at most 0.14 eV. In 1 case the larger cell gave no barrier. In one more the two cells' lowest sites were unlike structures, 2.8 eV apart.", "In 11 random cases on flat metals, a wider cell changed barriers by a mean of 0.01 eV (3% of their mean size) and at most 0.07 eV, and adsorption energies by a mean of 0.04 eV (1% of their mean size) and at most 0.11 eV. In one more the two cells' lowest sites were unlike structures, 1.1 eV apart."], "meanings": "An adsorption energy is from the clean slab and the free atom, and is negative where the atom binds. A barrier for hopping is the highest saddle on the lowest route that was found from the adatom's lowest site to a copy of it, less that site's energy. A structure counts as rearranged, and not as a site, if an atom of the slab has left its place, or if the adatom lies over 2 Å below where it would touch the slab from above (by covalent radii).", "energies_eV": {"barrier for hopping, in the easiest direction": {"r²SCAN+rVV10": 0.222, "PBEsol": 0.243, "RPBE": 0.22}, "adsorption energy": {"r²SCAN+rVV10": -4.492, "PBEsol": -5.274, "RPBE": -3.975}}, "agreement_between_methods": ["The barrier for hopping spans 0.023 eV among these 3 methods, or 10% of their mean size.", "The adsorption energy spans 1.299 eV among these 3 methods, or 28% of their mean size.", "They agree on the sign of each energy that more than one of them gives."], "rates_per_second": {"about": "At 25, 100, 250 and 400 °C, for crossing one copy of that saddle from the site that its barrier counts from, by transition-state theory with no tunnelling or recrossing. Every method takes r²SCAN+rVV10's prefactors, which treat the adatom alone, on a held slab, as a quantum harmonic oscillator. The prefactors haven't been checked against measurements, and an error of 0.1 eV in a barrier changes a rate 49-fold at 25 °C and 5.6-fold at 400 °C.", "hopping, in the easiest direction": {"prefactor": "2.5e12, 2.5e12, 2.5e12, 2.5e12 (from vibrations of 2.8, 2.8 and 6.0 THz at the site, and 3.2 and 5.9 THz across the saddle)", "r²SCAN+rVV10": "4.5e8, 2.6e9, 1.8e10, 5.5e10", "PBEsol": "2.0e8, 1.3e9, 1.2e10, 3.8e10", "RPBE": "4.9e8, 2.7e9, 1.9e10, 5.7e10", "fastest_over_slowest": "2.4, 2, 1.7, 1.5"}}, "routes_in_r²SCAN+rVV10": {"barrier for hopping, in the easiest direction": "Routes of this height span the whole plane. On the corrected potential one of them has 2 moves, of 1.6 and 1.6 Å, and advances by (1.4, -2.4) Å."}, "sites_and_saddles_in_r²SCAN+rVV10": {"lowest site": {"place": "an hcp hollow (above an atom of the second layer)", "nearest_neighbours_A": "3 Ir at 2.48", "height_over_the_clean_slab's_outermost_atom_A": 1.9, "most_displaced_atom_of_the_slab": "Ir, by 0.10 Å", "adatom's_Bader_charge_e": 0.1, "adatom's_Hirshfeld_moment_muB": 0.59, "cell's_moment_muB": 0.89, "change_in_the_work_function_eV": -0.58, "atoms_around_the_adatom_A": "Rh 0.00 0.00 0.00; Ir -1.43 0.82 -1.85; Ir 1.43 0.82 -1.85; Ir 0.00 -1.65 -1.85; Ir 0.00 3.15 -1.90; Ir -2.73 -1.58 -1.90; Ir 2.73 -1.58 -1.90; Ir 0.00 0.00 -4.06"}, "saddle of the hop": {"energy_over_the_lowest_site_eV": 0.222, "place": "a bridge", "nearest_neighbours_A": "2 Ir at 2.44", "height_over_the_clean_slab's_outermost_atom_A": 1.98, "most_displaced_atom_of_the_slab": "Ir, by 0.10 Å", "adatom's_Bader_charge_e": 0.14, "adatom's_Hirshfeld_moment_muB": 1.05, "cell's_moment_muB": 1.52, "change_in_the_work_function_eV": -0.63, "adatom's_rough_share_of_the_motion_along_the_path": 0.96, "atoms_around_the_adatom_A": "Rh 0.00 0.00 0.00; Ir -0.74 1.24 -1.96; Ir 0.70 -1.27 -1.96; Ir 2.01 1.16 -1.93; Ir -2.02 -1.16 -1.93; Ir 0.68 3.54 -1.98; Ir 3.40 -1.18 -1.98; Ir -3.42 1.18 -1.97; Ir -0.69 -3.55 -1.97"}, "other site 1": {"energy_over_the_lowest_site_eV": 0.016, "place": "an fcc hollow (above no atom of the second layer)", "nearest_neighbours_A": "3 Ir at 2.50", "height_over_the_clean_slab's_outermost_atom_A": 1.98, "most_displaced_atom_of_the_slab": "Ir, by 0.07 Å", "adatom's_Bader_charge_e": 0.1, "adatom's_Hirshfeld_moment_muB": 0.51, "cell's_moment_muB": 0.89, "change_in_the_work_function_eV": -0.6, "atoms_around_the_adatom_A": "Rh 0.00 0.00 0.00; Ir 1.38 -0.80 -1.92; Ir 0.00 1.60 -1.92; Ir -1.38 -0.80 -1.92; Ir 0.00 -3.15 -1.97; Ir 2.73 1.58 -1.97; Ir -2.73 1.58 -1.97"}}, "clean_surface": {"work_function_eV": {"r²SCAN+rVV10": 5.57, "PBEsol": 5.57, "RPBE": 5.31}, "top_layer's_d_band_centre_from_the_Fermi_level_eV": {"r²SCAN+rVV10": {"Ir": -2.32}}}, "free_atom": {"moment_muB": {"r²SCAN+rVV10": 3.0, "PBEsol": 3.0, "RPBE": 3.0}}, "run_times": ["r²SCAN+rVV10 relaxation of a bulk metal in the DFT code (1 atoms): 12 s on 8 vCPUs (AMD EPYC).", "r²SCAN+rVV10 relaxation of a clean slab (64 atoms): 551 s on 16 vCPUs (AMD EPYC).", "search for sites and paths on the learned potential PET-MAD-S v1.6.0 (65 atoms): 228 s on 8 vCPUs (AMD EPYC).", "r²SCAN+rVV10 single points that steer the search in the DFT code, 2 runs (65 atoms): 253 to 381 s each on 16 vCPUs (AMD EPYC, Intel Xeon).", "search for sites and paths on the learned potential PET-MAD-S v1.6.0, corrected to the DFT points so far, 2 runs (65 atoms): 158 to 174 s each on 8 vCPUs (AMD EPYC).", "r²SCAN+rVV10 points that settle a minimum, and its search for lower states, in the DFT code, 2 runs (65 atoms): 591 to 1,425 s each on 16 vCPUs (AMD EPYC, Intel Xeon).", "r²SCAN+rVV10 points that settle a saddle, and its search for lower states, in the DFT code (65 atoms): 845 s on 16 vCPUs (AMD EPYC).", "r²SCAN+rVV10 single point of a clean slab, with the search for lower states, in the DFT code (64 atoms): 474 s on 16 vCPUs (AMD EPYC).", "r²SCAN+rVV10 states of a free atom in the DFT code (1 atoms): 56 s on 8 vCPUs (AMD EPYC).", "r²SCAN+rVV10 single points for the adatom's vibrations in the DFT code, 2 runs (65 atoms): 1,306 to 1,598 s each on 16 vCPUs (AMD EPYC 9755, Intel Xeon).", "PBEsol relaxation of a bulk metal in the DFT code (1 atoms): 8 s on 8 vCPUs (AMD EPYC).", "PBEsol relaxation of a clean slab, 2 runs (64 atoms): 17 to 185 s each on 16 vCPUs (AMD EPYC).", "PBEsol single point of a clean slab, with the search for lower states, in the DFT code (64 atoms): 175 s on 16 vCPUs (AMD EPYC).", "PBEsol states of a free atom in the DFT code (1 atoms): 15 s on 8 vCPUs (AMD EPYC).", "PBEsol points that settle a minimum, and its search for lower states, in the DFT code, 2 runs (65 atoms): 216 to 500 s each on 16 vCPUs (AMD EPYC, AMD EPYC 9755).", "PBEsol points that settle a saddle, and its search for lower states, in the DFT code (65 atoms): 351 s on 16 vCPUs (AMD EPYC).", "RPBE relaxation of a bulk metal in the DFT code (1 atoms): 9 s on 8 vCPUs (AMD EPYC).", "RPBE relaxation of a clean slab, 2 runs (64 atoms): 16 to 190 s each on 16 vCPUs (AMD EPYC).", "RPBE single point of a clean slab, with the search for lower states, in the DFT code (64 atoms): 210 s on 16 vCPUs (AMD EPYC).", "RPBE states of a free atom in the DFT code (1 atoms): 13 s on 8 vCPUs (AMD EPYC).", "RPBE points that settle a minimum, and its search for lower states, in the DFT code, 2 runs (65 atoms): 235 to 893 s each on 16 vCPUs (AMD EPYC, Intel Xeon).", "RPBE points that settle a saddle, and its search for lower states, in the DFT code (65 atoms): 401 s on 16 vCPUs (AMD EPYC)."]}